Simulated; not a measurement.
{"formula": "ScCo2NiB", "space_group": "P4/mmm", "property": "relaxed structure and formation energy", "method": {"name": "r²SCAN", "program": "dft", "known_error": "On magnetic metals in our tests, it missed measured formation enthalpies by 0.08 eV per atom and volumes by 2% on average. Its competing phases and elements may have used any of our builds. Put on one zero, their energies agreed within 0.13 meV per atom in nine of ten, but about one magnetic run in fifty ended in another state."}, "notes": ["A learned potential took the relaxation's first steps, and DFT finished it. No distortion of lower symmetry was looked for, except any that an order of spins or orbitals brings, so the crystal may be unstable against one.", "The hull is built from a list of measured and predicted phases of these elements, in the same method. Most of those were relaxed by a learned potential and then loosely by DFT, which in a few left the potential's cell as it was.", "In our tests the cohesive energies of 22 transition metals missed by 0.4 eV per atom on average, and a compound carries its elements' errors in proportion.", "The states at the Fermi level are averaged over about 0.1 eV.", "Our list of phases has no other structure of this formula, so none was compared.", "r²SCAN puts the magnetic metals Cr, Fe and Co too low in energy beside many of their compounds, so one that has been made can seem unstable, most of all where that element is among its competing phases. In our tests, the formation energies of CoSb, Co₂P, Zr₂Co, HfCo₂, FeGe, FeSi and Cr₃Si lay about 0.1 to 0.2 eV per atom above measured ones, but those of Pt's alloys with Cr or Fe (CrPt₃, FePt, FePt₃ and Fe₃Pt) lay about as far below.", "r²SCAN can give a metal moments that are too large, or that the real one lacks, and can choose the wrong order."], "values": {"formation_energy_eV_per_atom": -0.341, "energy_above_hull_meV_per_atom": 86, "cohesive_energy_eV_per_atom": 5.21, "band_gap_eV": 0.0, "states_at_fermi_level_per_eV_per_atom": 0.13, "unenhanced_sommerfeld_coefficient_mJ_per_K2_per_mol_of_atoms": 0.3, "density_g_per_cm3": 6.65, "volume_Å3_per_atom": 11.6, "magnetic_order": "antiferromagnetic", "kind_of_order_is_decided_in_this_method": true, "net_moment_μB_per_formula_unit": 0.0, "dimensions_of_bonding": 3, "is_polar": false, "nearest_neighbours_Å": {"Co–B": 1.93, "Ni–B": 1.94, "Sc–Ni": 2.73}, "neighbours": {"Sc": "4 Ni at 2.73 Å and 8 Co at 2.74 Å [cuboctahedron]", "Co": "2 B at 1.93 Å (180° apart), 4 Co at 2.73 Å, 4 Sc at 2.74 Å and 4 Ni at 2.74 Å", "Ni": "2 B at 1.94 Å (180° apart), 4 Sc at 2.73 Å and 8 Co at 2.74 Å", "B": "4 Co at 1.93 Å and 2 Ni at 1.94 Å [BCo₄Ni₂ octahedron]"}, "shortest_distances_of_other_pairs_Å": {"Sc–Sc": 3.87, "Ni–Ni": 3.87}, "lowest_mixture_of_other_formulas": [{"formula": "ScCo2B2", "space_group": "I4/mmm", "share_of_atoms": 0.5, "formation_energy_eV_per_atom": -0.562, "structure_is_by_analogy": true}, {"formula": "ScNi2", "space_group": "Fd-3m", "share_of_atoms": 0.3, "formation_energy_eV_per_atom": -0.488, "structure_is_from": "the Materials Project"}, {"formula": "Co", "share_of_atoms": 0.2}], "energy_above_that_mixture_meV_per_atom": 86}, "structure": {"cell": {"a": 3.866, "c": 3.881}, "sites": [["Sc", "1a", 0, 0, 0], ["Co", "2e", 0, 0.5, 0.5], ["Ni", "1c", 0.5, 0.5, 0], ["B", "1d", 0.5, 0.5, 0.5]], "relaxed_in": "r²SCAN", "before_relaxation": {"source": "a calculated one from the Alexandria database", "space_group": "P4/mmm", "cell": {"a": 3.874, "c": 3.855}, "sites": [["Sc", "1a", 0, 0, 0], ["Co", "2e", 0, 0.5, 0.5], ["Ni", "1c", 0.5, 0.5, 0], ["B", "1d", 0.5, 0.5, 0.5]]}}, "notes_on_the_results": {"notes": ["The formation energy is relative to hcp Sc (ferromagnetic in r²SCAN, unlike the real metal; the moments lower that metal by about 40 meV per Sc atom), ferromagnetic fcc Co (lower in r²SCAN than its usual form), ferromagnetic fcc Ni and α-rhombohedral B.", "It has no gap, as the valence and conduction bands overlap, by at least 0.64 eV."]}, "run_times": {"relaxation_and_ground_state": ["The learned potential PET-OMat, first guess at the structure, which DFT may not use (5 atoms): 8 s on 4 vCPUs (Intel Xeon).", "r²SCAN single point, 14 runs: from 9 s (5 atoms, 150 k-points, spin-polarised) to 49 s (10 atoms, 384 k-points, spin-polarised, light settings) on 4 vCPUs (Intel Xeon), summing to 5.1 min.", "r²SCAN single point, 4 runs (20 atoms, spin-polarised, light settings): from 13 s to 26 s (both of those: 180 k-points) on 16 vCPUs, summing to 81 s.", "r²SCAN relaxation (5 atoms, 640 k-points, spin-polarised, 6 steps): 34 s on 4 vCPUs (Intel Xeon).", "r²SCAN relaxation, 2 runs (spin-polarised): 15 s (5 atoms, 600 k-points, 5 steps) and 25 s (10 atoms, 300 k-points, 6 steps) on 16 vCPUs (Intel Xeon).", "r²SCAN single point with band energies, 3 runs (5 atoms, 1,458 k-points, spin-polarised): from 19 s (bands at 585 k-points) to 24 s (bands at 965 k-points) on 16 vCPUs (Intel Xeon), summing to 63 s.", "r²SCAN single point with band energies, 2 runs (5 atoms, 1,458 k-points, spin-polarised): 38 s (bands at 14 k-points) and 46 s (bands at 44 k-points) on 4 vCPUs (Intel Xeon).", "Together these used 78 vCPU-minutes."]}}